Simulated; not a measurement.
{"material": "amorphous SiO₂/largely crystalline HfO₂ with an oxide layer of 75% Ti and 25% V", "family": "dipole layers between amorphous silica and largely crystalline hafnia", "design": {"dopant": "V", "codopant": "Ti", "share": 75}, "added_cations_1e14_per_cm2": {"Ti": 5.44, "V": 1.81}, "method": "Learned potentials made this structure. NEP89 quenched the two films, and PET-MAD relaxed them, and then, with every mass set to 25 u, melted the middle of the stack at 5000 K, held it at 3200 K for 4.5 ps, cooled it to 1400 K in 9 ps and then to 100 K, and relaxed it. r²SCAN at 500 eV (PAW, Γ point, dipole correction) then relaxed it for up to 12 steps, towards 0.12 eV/Å. Atoms tagged 0 stayed where the potentials put them, and those tagged 2 moved as one body. The undoped stacks' and crystalline oxides' values were calculated beforehand in the DFT code, with the same PAW files. A threshold shift is the vacuum step of a blank, which is the same stack with a layer of HfO₂, less this stack's.", "check_against_measurements": "This method missed its check: for six elements, differences between mean shifts were 0.32 V off, where 0.25 was allowed and predicting no change gives 0.44. That supports a large change's direction, and not its size. The other quantities are unchecked. Measured with Ti alone, in other stacks: about +0.25 V for 1 nm of its oxide (Maeng et al., Applied Physics Letters 96, 082905, 2010). No measured shift was compared for V.", "limits": "There is no silicon channel, gate metal or fixed charge, and the layer was put at the interface by hand. The potentials have no explicit long-range electrostatics. PET-MAD's energies favour large dipoles more than r²SCAN's do, so it probably exaggerates differences between layers. The slab's free faces can set its gap. The melt's height is fixed by an assumed volume for each oxide, which the added thickness mostly repeats.", "note": "This is one small glass. Its step scatters from glass to glass by 0.6 to 1.2 V, depending on the layer, so only the mean of many is a prediction. A state's shares are as the DFT code divides it among the atoms, and another division would give other shares.", "zero_of_the_shifts": "The blank only adds HfO₂ to HfO₂, which should shift nothing, yet its vacuum step lies 0.26 ± 0.05 V from that of the stack with no layer, for an unknown cause. So the zero of these shifts is unsure by about that much, and those from the blank were mostly more negative than the measured ones. This layer's mean shift is negative from the blank and positive from the stack with no layer, so the calculation doesn't show which way it moves a threshold.", "threshold_shift_of_all_cells_V": {"mean": -0.18, "standard_error": 0.066, "cells": 126, "mean_from_the_stack_with_no_layer": 0.095}, "r2SCAN": {"vacuum_step_hafnia_less_silica_eV": -1.747, "slab_gap_eV": 2.594, "highest_filled_state_shares": {"Si": 0.0, "O": 0.96, "Hf": 0.04, "Ti": 0.0, "V": 0.0}, "lowest_empty_state_shares": {"Si": 0.02, "O": 0.25, "Hf": 0.0, "Ti": 0.0, "V": 0.72}, "threshold_shift_V": -0.655, "largest_force_left_eV_per_angstrom": 0.111, "dopants": {"Ti": {"effective_coordination_number": 4.48, "oxygen_bond_angstrom": 1.872, "share_of_its_oxygens_on_Si": 0.17, "share_of_its_oxygens_on_Hf": 0.65}, "V": {"effective_coordination_number": 4.26, "oxygen_bond_angstrom": 1.752, "share_of_its_oxygens_on_Si": 0.56, "share_of_its_oxygens_on_Hf": 0.33}}, "Si_O_Si_bridges": 42, "oxygens_on_one_Si": 12, "O_O_bonds": 0}, "structure_from_the_learned_potentials": {"cell_angstrom": [10.5, 10.5, 29.0], "elements": "Si O O O O O Si Si Si O O Si O O O O Si O Si O O Si Si O O O Si O O Si O O Si Si O Si O Si O O Si Si Si O O O O O Si O O O O O O O O O Si O O O Si O Si O Si O O O Si O Hf Hf Hf O O O O O O O O O O O O Hf Hf Hf O O Hf Hf Hf O Hf Hf O Hf Hf O O O O O Hf O O O Hf Hf O Hf O O O Hf O Hf O O O O O O O O Hf O O O O O O Hf Hf Hf O Hf O O O O O O O O O Ti O O O Ti Ti O V O O O V Ti O O O O Ti O Ti", "tags": "1110001011101001010110000001010001111000110010010101001010110110100101012222112221122111111211222121212111221111211122122111122222122121222111221111111111111111111111111", "positions_angstrom": [[8.319, 4.453, 11.02], [9.021, 5.124, 9.723], [4.116, 10.293, 9.414], [1.648, 9.165, 5.51], [3.771, 7.743, 5.133], [7.476, 1.032, 5.774], [0.22, 3.156, 12.657], [8.667, 5.42, 8.187], [7.158, 9.587, 11.72], [2.25, 0.89, 15.601], [6.851, 3.864, 10.537], [5.131, 8.196, 5.92], [5.171, 0.183, 15.377], [7.151, 5.95, 8.067], [3.136, 3.356, 7.076], [4.858, 4.549, 13.807], [9.757, 3.975, 6.164], [9.427, 3.396, 11.642], [4.71, 3.02, 7.048], [4.165, 3.386, 10.894], [2.058, 4.155, 9.354], [0.182, 9.459, 6.127], [2.316, 7.725, 5.829], [6.136, 0.165, 7.796], [9.752, 8.157, 5.789], [8.655, 4.036, 7.353], [6.038, 0.501, 6.236], [1.903, 9.458, 10.602], [9.465, 2.635, 5.359], [2.643, 3.984, 10.873], [4.958, 1.707, 6.11], [1.26, 6.576, 5.41], [10.224, 6.617, 5.974], [3.447, 9.175, 10.369], [9.17, 7.555, 13.989], [5.546, 2.936, 10.145], [8.298, 0.257, 11.763], [5.891, 5.716, 7.078], [1.317, 1.88, 8.377], [0.708, 3.971, 6.881], [5.716, 0.122, 9.37], [1.918, 6.254, 12.723], [0.189, 0.71, 8.536], [9.818, 6.382, 7.546], [4.758, 8.333, 14.212], [0.458, 9.828, 7.702], [9.933, 0.17, 5.411], [5.989, 1.4, 10.374], [9.016, 1.282, 6.127], [0.434, 9.923, 12.748], [6.062, 6.858, 5.904], [10.4, 0.304, 10.081], [9.345, 1.273, 7.748], [4.539, 5.926, 7.969], [3.602, 7.671, 9.776], [2.402, 7.455, 7.439], [7.687, 8.096, 11.997], [9.585, 5.311, 5.236], [0.383, 9.624, 11.139], [2.708, 5.424, 11.587], [4.741, 8.423, 7.49], [2.896, 10.136, 13.636], [5.873, 9.498, 14.551], [5.104, 2.772, 8.592], [3.635, 8.803, 13.129], [5.697, 9.625, 5.413], [1.774, 3.389, 7.947], [1.587, 3.106, 11.779], [5.662, 4.224, 6.478], [2.403, 5.738, 14.236], [3.788, 7.325, 8.246], [6.55, 9.51, 10.21], [4.347, 4.511, 23.427], [7.847, 9.763, 23.446], [6.096, 1.846, 22.331], [7.847, 0.731, 22.053], [2.585, 7.579, 20.226], [8.11, 0.694, 14.684], [6.098, 8.469, 23.815], [4.348, 3.258, 21.843], [7.85, 8.512, 21.86], [6.558, 9.517, 19.469], [3.84, 10.323, 19.395], [6.094, 5.658, 23.86], [6.093, 0.412, 23.867], [8.262, 5.643, 12.125], [6.167, 1.692, 20.206], [7.854, 7.922, 19.544], [2.469, 6.122, 18.738], [5.549, 5.804, 18.156], [6.727, 4.144, 18.158], [4.347, 0.73, 22.046], [8.132, 7.007, 15.772], [8.61, 10.276, 16.297], [4.346, 9.765, 23.442], [0.846, 0.732, 22.046], [0.846, 4.512, 23.433], [0.805, 4.331, 15.911], [4.349, 8.51, 21.859], [4.093, 1.705, 16.073], [7.845, 4.51, 23.431], [8.003, 1.152, 17.702], [2.597, 0.415, 23.863], [6.081, 7.01, 20.121], [10.461, 0.319, 15.956], [2.897, 3.537, 15.588], [2.598, 7.1, 22.34], [9.593, 3.219, 23.806], [0.975, 0.115, 18.677], [1.836, 5.865, 16.776], [4.26, 1.695, 19.386], [0.556, 8.872, 19.747], [9.6, 8.471, 23.816], [4.574, 8.586, 19.755], [7.377, 6.977, 17.77], [8.043, 3.389, 15.786], [7.847, 5.986, 22.047], [9.596, 1.849, 22.335], [5.618, 3.04, 15.662], [9.598, 7.102, 22.341], [2.598, 5.659, 23.861], [2.462, 2.149, 20.245], [9.534, 1.924, 20.158], [9.688, 7.321, 20.187], [3.994, 4.854, 18.934], [2.598, 3.219, 23.798], [0.842, 3.258, 21.849], [9.598, 0.414, 23.867], [2.597, 1.848, 22.329], [7.846, 3.259, 21.846], [9.126, 9.622, 19.422], [9.596, 5.659, 23.861], [0.848, 5.983, 22.047], [1.088, 4.842, 19.387], [0.847, 8.509, 21.859], [7.865, 0.728, 19.695], [0.847, 9.766, 23.442], [6.097, 7.101, 22.339], [6.096, 3.217, 23.8], [0.765, 2.979, 19.693], [9.934, 5.907, 16.064], [4.217, 7.419, 18.203], [4.348, 5.984, 22.042], [2.597, 8.471, 23.813], [1.133, 7.832, 18.16], [2.935, 1.839, 17.756], [4.318, 9.164, 11.721], [2.515, 7.73, 12.754], [10.018, 8.25, 11.096], [0.594, 7.448, 16.438], [6.327, 10.019, 13.076], [4.724, 5.654, 16.27], [5.379, 1.693, 17.684], [1.24, 1.109, 17.193], [6.913, 2.758, 17.092], [7.101, 8.86, 15.479], [3.808, 4.949, 15.0], [1.278, 8.545, 15.214], [0.343, 6.233, 12.472], [0.501, 2.866, 17.42], [9.189, 7.168, 12.354], [8.452, 1.458, 13.098], [9.448, 8.424, 16.677], [0.368, 4.017, 14.032], [10.272, 1.736, 13.312], [7.111, 5.717, 14.78], [1.232, 10.202, 14.364], [7.3, 2.898, 13.122], [6.809, 3.954, 14.5]]}, "structure_after_r2SCAN": {"cell_angstrom": [10.5, 10.5, 29.0], "elements": "Si O O O O O Si Si Si O O Si O O O O Si O Si O O Si Si O O O Si O O Si O O Si Si O Si O Si O O Si Si Si O O O O O Si O O O O O O O O O Si O O O Si O Si O Si O O O Si O Hf Hf Hf O O O O O O O O O O O O Hf Hf Hf O O Hf Hf Hf O Hf Hf O Hf Hf O O O O O Hf O O O Hf Hf O Hf O O O Hf O Hf O O O O O O O O Hf O O O O O O Hf Hf Hf O Hf O O O O O O O O O Ti O O O Ti Ti O V O O O V Ti O O O O Ti O Ti", "tags": "1110001011101001010110000001010001111000110010010101001010110110100101012222112221122111111211222121212111221111211122122111122222122121222111221111111111111111111111111", "positions_angstrom": [[8.262, 4.416, 10.994], [9.017, 5.081, 9.723], [3.998, 10.312, 9.326], [1.648, 9.165, 5.51], [3.771, 7.743, 5.133], [7.476, 1.032, 5.774], [0.178, 3.109, 12.62], [8.667, 5.42, 8.187], [7.012, 9.578, 11.673], [1.984, 1.127, 15.435], [6.816, 3.828, 10.487], [5.131, 8.196, 5.92], [5.003, 0.374, 15.251], [7.151, 5.95, 8.067], [3.136, 3.356, 7.076], [4.677, 4.751, 13.665], [9.757, 3.975, 6.164], [9.329, 3.308, 11.651], [4.71, 3.02, 7.048], [4.118, 3.418, 10.893], [2.034, 4.177, 9.343], [0.182, 9.459, 6.127], [2.316, 7.725, 5.829], [6.136, 0.165, 7.796], [9.752, 8.157, 5.789], [8.655, 4.036, 7.353], [6.038, 0.501, 6.236], [1.758, 9.366, 10.457], [9.465, 2.635, 5.359], [2.594, 4.006, 10.865], [4.958, 1.707, 6.11], [1.26, 6.576, 5.41], [10.224, 6.617, 5.974], [3.33, 9.198, 10.298], [9.01, 7.636, 13.886], [5.49, 2.923, 10.149], [8.16, 0.247, 11.714], [5.891, 5.716, 7.078], [1.317, 1.88, 8.377], [0.708, 3.971, 6.881], [5.608, 0.121, 9.335], [1.775, 6.329, 12.661], [0.189, 0.71, 8.536], [9.818, 6.382, 7.546], [4.487, 8.5, 14.204], [0.458, 9.828, 7.702], [9.933, 0.17, 5.411], [5.859, 1.37, 10.389], [9.016, 1.282, 6.127], [0.261, 9.852, 12.628], [6.062, 6.858, 5.904], [10.323, 0.332, 10.064], [9.345, 1.273, 7.748], [4.539, 5.926, 7.969], [3.609, 7.686, 9.776], [2.402, 7.455, 7.439], [7.53, 8.075, 11.914], [9.585, 5.311, 5.236], [0.252, 9.566, 11.029], [2.585, 5.446, 11.58], [4.741, 8.423, 7.49], [2.649, 10.299, 13.535], [5.656, 9.62, 14.484], [5.104, 2.772, 8.592], [3.398, 8.951, 13.081], [5.697, 9.625, 5.413], [1.774, 3.389, 7.947], [1.542, 3.088, 11.743], [5.662, 4.224, 6.478], [2.183, 5.829, 14.197], [3.788, 7.325, 8.246], [6.395, 9.48, 10.172], [4.03, 4.761, 23.277], [7.53, 10.014, 23.295], [5.779, 2.097, 22.18], [7.53, 0.982, 21.903], [2.276, 7.82, 20.085], [7.976, 0.768, 14.526], [5.781, 8.719, 23.664], [4.031, 3.508, 21.692], [7.533, 8.763, 21.71], [6.247, 9.728, 19.348], [3.57, 10.569, 19.276], [5.777, 5.908, 23.71], [5.776, 0.662, 23.716], [8.163, 5.607, 12.091], [5.87, 1.919, 20.058], [7.561, 8.138, 19.393], [2.2, 6.331, 18.615], [5.289, 6.016, 18.077], [6.488, 4.367, 17.991], [4.03, 0.981, 21.895], [7.926, 7.124, 15.665], [8.368, 10.423, 16.215], [4.029, 10.015, 23.292], [0.529, 0.982, 21.896], [0.529, 4.762, 23.283], [0.659, 4.527, 15.791], [4.032, 8.76, 21.709], [3.86, 1.876, 15.919], [7.528, 4.761, 23.281], [7.696, 1.344, 17.553], [2.28, 0.665, 23.713], [5.78, 7.222, 19.978], [10.212, 0.478, 15.878], [2.741, 3.719, 15.519], [2.281, 7.351, 22.19], [9.276, 3.469, 23.656], [0.695, 0.323, 18.561], [1.648, 6.073, 16.671], [3.961, 1.955, 19.244], [0.271, 9.084, 19.587], [9.283, 8.721, 23.666], [4.275, 8.827, 19.605], [7.131, 7.151, 17.646], [7.83, 3.5, 15.636], [7.53, 6.236, 21.897], [9.279, 2.1, 22.184], [5.386, 3.231, 15.486], [9.281, 7.352, 22.191], [2.281, 5.91, 23.71], [2.147, 2.398, 20.082], [9.215, 2.139, 20.011], [9.381, 7.563, 20.051], [3.726, 5.04, 18.799], [2.281, 3.469, 23.648], [0.525, 3.509, 21.698], [9.281, 0.664, 23.717], [2.28, 2.098, 22.179], [7.529, 3.509, 21.695], [8.813, 9.826, 19.162], [9.279, 5.909, 23.71], [0.531, 6.234, 21.896], [0.799, 5.07, 19.247], [0.53, 8.76, 21.709], [7.556, 0.936, 19.544], [0.53, 10.016, 23.291], [5.78, 7.352, 22.189], [5.778, 3.467, 23.65], [0.445, 3.212, 19.545], [9.745, 6.051, 15.932], [3.938, 7.619, 18.073], [4.031, 6.234, 21.892], [2.28, 8.722, 23.663], [0.863, 8.029, 18.032], [2.691, 1.974, 17.598], [4.114, 9.315, 11.689], [2.369, 7.802, 12.688], [9.831, 8.234, 10.944], [0.381, 7.636, 16.295], [6.168, 10.014, 13.002], [4.574, 5.863, 16.146], [5.106, 1.944, 17.55], [0.989, 1.302, 17.053], [6.647, 2.962, 16.952], [6.874, 8.989, 15.421], [3.675, 5.106, 14.906], [1.077, 8.766, 15.13], [0.206, 6.313, 12.4], [0.296, 3.083, 17.291], [9.04, 7.186, 12.268], [8.356, 1.532, 12.959], [9.228, 8.569, 16.523], [0.235, 4.028, 13.945], [10.259, 1.67, 13.266], [6.958, 5.832, 14.631], [0.963, 10.414, 14.212], [7.13, 2.919, 13.008], [6.649, 4.066, 14.337]]}, "run_times": ["melt and quench of 2 cells with the learned potential PET-MAD, 64 runs (169 atoms): 1,965 to 6,290 s each on 4 vCPUs (AMD EPYC, Intel Xeon).", "r²SCAN relaxation, 128 runs (169 atoms): 113 to 1,026 s each on 16 vCPUs (AMD EPYC, Intel Xeon).", "HSE06 single point, 4 runs (169 atoms): 698 to 1,092 s each on 16 vCPUs (AMD EPYC, Intel Xeon)."]}